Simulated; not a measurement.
{"formula": "Sr2AlSnSe5", "space_group": "Cmc2_1", "property": "relaxed structure and formation energy", "method": {"name": "r²SCAN+rVV10", "program": "dft"}, "notes": ["A learned potential took the relaxation's first steps, and DFT finished it. No distortion of lower symmetry was looked for, except any that an order of spins or orbitals brings, so the crystal may be unstable against one.", "The values with spin–orbit coupling rest on a further run, with no atom moved. All the others leave it out.", "The hull is built from a list of measured and predicted phases of these elements, in the same method. Most of those were relaxed by a learned potential and then loosely by DFT, which in a few left the potential's cell as it was.", "The states at the Fermi level are averaged over about 0.1 eV.", "A label such as Sr1 counts that element's sites, in the structure's order.", "The formation energy is relative to fcc Sr (ferromagnetic in r²SCAN+rVV10, unlike the real metal; the moments lower that metal by about 8 meV per Sr atom), fcc Al, grey Sn and trigonal Se.", "Our list of phases has no other structure of this formula, so none was compared."], "values": {"formation_energy_eV_per_atom": -1.454, "energy_above_hull_meV_per_atom": 40, "cohesive_energy_eV_per_atom": 4.19, "band_gap_eV": 0.0, "states_at_fermi_level_per_eV_per_atom": 0.28, "unenhanced_sommerfeld_coefficient_mJ_per_K2_per_mol_of_atoms": 0.65, "density_g_per_cm3": 4.97, "volume_Å3_per_atom": 26.56, "magnetic_order": "none", "formation_energy_with_spin_orbit_eV_per_atom": -1.451, "band_gap_with_spin_orbit_eV": 0.0, "states_at_fermi_level_with_spin_orbit_per_eV_per_atom": 0.28, "dimensions_of_bonding": 3, "is_polar": true, "nearest_neighbours_Å": {"Al–Se": 2.34, "Sn–Se": 2.66, "Sr–Se": 3.1}, "neighbours": {"Sr1": "8 Se at 3.10 to 3.44 Å", "Sr2": "8 Se at 3.10 to 3.94 Å [1 more Se at 4.21 Å]", "Al": "4 Se (1 at 2.34, 1 at 2.42 and 2 at 2.44 Å) [AlSe₄ tetrahedron, angles 102 to 114°]", "Sn": "6 Se at 2.66 to 3.20 Å [SnSe₆ octahedron, uneven bonds, angles 79 to 94°]", "Se1": "2 Al at 2.44 Å (111° apart), 1 Sn at 3.20 Å and 2 Sr at 3.33 and 3.94 Å", "Se2": "2 Sn at 2.79 Å (93° apart) and 3 Sr (1 at 3.17 and 2 at 3.20 Å)", "Se3": "1 Al at 2.42 Å, 2 Sn at 2.94 Å and 3 Sr (2 at 3.44 and 1 at 3.57 Å)", "Se4": "1 Sn at 2.66 Å and 4 Sr at 3.10 Å", "Se5": "1 Al at 2.34 Å and 4 Sr (2 at 3.10 and 2 at 3.15 Å)"}, "shortest_distances_of_other_pairs_Å": {"Al–Sn": 3.73, "Sr–Al": 3.89}, "lowest_mixture_of_other_formulas": [{"formula": "SrAl2Se4", "space_group": "Cccm", "share_of_atoms": 0.389, "formation_energy_eV_per_atom": -1.468, "structure_is_from": "the Materials Project"}, {"formula": "SrSe", "space_group": "Fm-3m", "share_of_atoms": 0.333, "formation_energy_eV_per_atom": -2.388, "structure_is_from": "the Materials Project"}, {"formula": "SnSe2", "space_group": "P-3m1", "share_of_atoms": 0.167, "formation_energy_eV_per_atom": -0.443, "structure_is_from": "the Materials Project"}, {"formula": "SnSe", "space_group": "Pnma", "share_of_atoms": 0.111, "formation_energy_eV_per_atom": -0.478, "structure_is_from": "the Materials Project"}], "energy_above_that_mixture_meV_per_atom": 40}, "structure": {"cell": {"a": 4.03, "b": 18.343, "c": 12.936}, "sites": [["Sr", "4a", 0, 0.1116, 0], ["Sr", "4a", 0, 0.1265, 0.3546], ["Al", "4a", 0, 0.4447, 0.2552], ["Sn", "4a", 0, 0.209, 0.6475], ["Se", "4a", 0, 0.0344, 0.6527], ["Se", "4a", 0, 0.2844, 0.9989], ["Se", "4a", 0, 0.3183, 0.3084], ["Se", "4a", 0, 0.353, 0.6747], ["Se", "4a", 0, 0.4946, 0.9145]], "relaxed_in": "r²SCAN+rVV10", "before_relaxation": {"source": "a calculated one from the Alexandria database", "space_group": "Cmc2_1", "cell": {"a": 4.078, "b": 18.59, "c": 13.095}, "sites": [["Sr", "4a", 0, 0.1118, 0], ["Sr", "4a", 0, 0.125, 0.3527], ["Al", "4a", 0, 0.4438, 0.2541], ["Sn", "4a", 0, 0.2088, 0.6457], ["Se", "4a", 0, 0.0352, 0.6516], ["Se", "4a", 0, 0.284, 0.9961], ["Se", "4a", 0, 0.3182, 0.3063], ["Se", "4a", 0, 0.3534, 0.6736], ["Se", "4a", 0, 0.4955, 0.9129]]}}, "notes_on_the_results": {"notes": ["Through its 8 Se, Sr1 shares faces with 3 Sr, edges with 3 Sr, 2 Al and 3 Sn, and corners with 4 Sr, 2 Al and 3 Sn. Through its 8 Se, Sr2 shares faces with 3 Sr, edges with 3 Sr, 2 Al and 3 Sn, and corners with 4 Sr, 1 Al and 3 Sn. Through its 4 Se, Al shares edges with 4 Sr and 2 Sn, and corners with 3 Sr and 2 Al (Al–Se–Al 111°). Through its 6 Se, Sn shares edges with 6 Sr, 2 Al and 2 Sn, and corners with 6 Sr.", "No lower state came from starting with parallel or opposed spins.", "Its electrons could fill whole bands, but these overlap the next by at least 0.72 eV."], "on_the_method": {"known_error": "On compounds with a large volume per atom in our tests, it missed measured formation enthalpies by 0.06 eV per atom and volumes by 1.7% on average. Its competing phases and elements may have used any of our builds. Put on one zero, their energies agreed within 0.13 meV per atom in nine of ten, but about one magnetic run in fifty ended in another state."}}, "run_times": {"relaxation_and_ground_state": ["The learned potential PET-MAD, first guess at the structure, which DFT may not use (18 atoms): 15 s on 4 vCPUs (Intel Xeon).", "r²SCAN+rVV10 single point (18 atoms, 20 k-points, spin-polarised): 82 s on 4 vCPUs (Intel Xeon).", "r²SCAN+rVV10 single point, 7 runs: from 7 s (18 atoms, 80 k-points, light settings) to 66 s (36 atoms, 40 k-points, spin-polarised, light settings) on 16 vCPUs, summing to 3.7 min.", "r²SCAN+rVV10 relaxation (18 atoms, 80 k-points, 9 steps): 61 s on 16 vCPUs (Intel Xeon).", "r²SCAN+rVV10 single point with band energies, 3 runs (18 atoms, 120 k-points): from 36 s (bands at 35 k-points) to 81 s (bands at 122 k-points) on 16 vCPUs (Intel Xeon), summing to 2.7 min.", "r²SCAN+rVV10 single point with density of states (18 atoms, 81 k-points, 648-point k-mesh for the density of states): 48 s on 16 vCPUs (Intel Xeon).", "r²SCAN+rVV10+SOC single point with density of states (18 atoms, 81 k-points, 648-point k-mesh for the density of states): 2.3 min on 16 vCPUs (Intel Xeon).", "Together these used 2.9 vCPU-hours."]}}